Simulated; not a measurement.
{"formula": "SrZn3(CO3)4", "space_group": "R32", "property": "band gap under pressure", "method": {"name": "r²SCAN, from cells of slightly less and more volume with the shape and atoms relaxed, at 0 K", "program": "dft", "known_error": "In our tests of r²SCAN on nine mostly stiff crystals without moments, the gap's dE/d ln V was on average 1.0 eV from the measured one and its dE/dP 7 meV per GPa, though a soft crystal's error per GPa can be many times that."}, "notes": ["The remaining notes are on the crystal's structure and ground state.", "The gap in r²SCAN is typically 20 to 30% too narrow, by our tests."], "structure": {"cell": {"a": 9.602, "c": 7.932}, "sites": [["Sr", "3a", 0, 0, 0], ["Zn", "9d", 0.5419, 0, 0], ["C", "3b", 0, 0, 0.5], ["C", "9e", 0.4543, 0, 0.5], ["O", "9e", 0.5895, 0, 0.5], ["O", "9e", 0.8657, 0, 0.5], ["O", "18f", 0.0096, 0.2099, 0.1882]], "relaxed_in": "r²SCAN", "starting_structure": "a calculated one from the Alexandria database"}, "values": {"gap_slope_with_pressure_meV_per_GPa": 28.7, "gap_slope_with_log_volume_eV": -3.18, "least_direct_gap_slope_with_log_volume_eV": -3.28, "hydrostatic_bulk_modulus_GPa": 111}, "ground_state": {"method": "r²SCAN", "program": "dft", "energy_above_hull_meV_per_atom": 29, "band_gap_eV": 4.59, "magnetic_order": "none"}, "notes_on_the_results": {"notes": ["With 2% less and more volume (steps of 0.02 in ln V), and the shape and atoms relaxed, the pressure changes by +2.31 and −2.11 GPa, which is a bulk modulus of 111 GPa. Each 1% of volume changes a by 0.19% and c by 0.63%.", "The r²SCAN gap changes by +60 meV when squeezed and by −67 meV when stretched, so dE/d ln V is −3.18 eV and dE/dP is 28.7 meV per GPa.", "The least direct gap changes by +63 meV when squeezed and by −69 meV when stretched, so its dE/d ln V is −3.28 eV and its dE/dP is 29.7 meV per GPa."]}, "run_times": {"this_property": ["r²SCAN relaxation in a fixed cell, 5 runs (20 atoms, 176 k-points): from 18 s (5 steps) to 21 s (2 steps) on 16 vCPUs (Intel Xeon), summing to 99 s.", "r²SCAN single point with band energies, 3 runs (20 atoms, 54 k-points, bands at 35 k-points): 48 to 49 s each on 4 vCPUs (Intel Xeon), summing to 2.4 min.", "Together these used 36 vCPU-minutes."]}}